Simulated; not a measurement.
{"formula": "Rb2LiGdBr6", "space_group": "Fm-3m", "property": "orbital make-up of the electronic states", "method": {"name": "r²SCAN+rVV10, with Löwdin's projections of the states", "program": "our DFT code", "known_error": "In our tests on 61 crystals, our DFT code and VASP agreed within 0.05 eV on a centre and 1 point on a share nine times in ten, but another choice of orbitals often changes a share by 10 to 60% of itself, and typically moves a centre by 0.1 eV, or by 0.3 for an early metal's d and 0.7 for a metal's p."}, "notes": ["Our DFT code projects the states on free atoms' orbitals, made orthogonal by Löwdin's method, and our own script averages over energy, so counts and shares are approximate.", "A shell's centre is the mean energy of the middle 80% of its filled states, over all its element's atoms, and its marks are the means around their 10% and 90% points. Its count includes its share of the bonds, so a formally empty shell has one too.", "r²SCAN puts Gd's filled 4f states about 3 eV too high, and its empty ones too low.", "Energies are from the valence-band top, and states are counted down to −12 eV, or −17 for Rb 4p, Gd 5d and Br 4p. A shell may have gaps between its marks, so its centre is a mean and needn't be a level. Weight in a distant band can pull a mark far out, and the centre too.", "The shares of the highest filled and the lowest empty state are means over any states that are degenerate with them. Those within 0.3 eV can differ, since a flatter band nearby can outweigh that state.", "The rest of the states lies in shells that aren't named, such as most elements' outer s, or in no orbital, as between the atoms. Most metals' empty p shells aren't projected on, so their neighbours' counts and shares take in part of that weight.", "The d shell of Gd is wide enough to take in part of the neighbours' states, so its weight in the filled states can be too high.", "These states are calculated without spin–orbit coupling, which would split Br 4p, Gd 4f and Rb 4p.", "The remaining notes are on the crystal's structure and ground state.", "The gap of a halide in r²SCAN+rVV10 is typically 25 to 35% too narrow, by our tests.", "r²SCAN+rVV10 can choose the wrong magnetic order, or give one to a crystal that really has none."], "caution": "The crystal's structure or ground state is in some doubt; see the notes after the results.", "values": {"filled_shells": {"Rb 4p": {"electrons_per_atom": 6.0, "centre_eV": -9.46, "lower_mark_eV": -9.5, "upper_mark_eV": -9.4}, "Gd 5d": {"electrons_per_atom": 1.8, "centre_eV": null, "lower_mark_eV": null, "upper_mark_eV": -1.1}, "Gd 4f": {"electrons_per_atom": 7.1, "centre_eV": -3.63, "lower_mark_eV": -3.7, "upper_mark_eV": -3.5}, "Br 4p": {"electrons_per_atom": 5.6, "centre_eV": -1.27, "lower_mark_eV": -2.4, "upper_mark_eV": -0.3}}, "shares_within_0.3_eV_of_the_valence_band_top_percent": {"Br 4p": 99, "the rest": 1}, "shares_within_0.3_eV_of_the_conduction_band_bottom_percent": {"Gd 4f": 98, "Br 4p": 1, "the rest": 1}, "shares_of_the_highest_filled_state_percent": {"Br 4p": 100}, "shares_of_the_lowest_empty_state_percent": {"Gd 4f": 99, "the rest": 1}, "other_spins_edge_below_the_valence_band_top_eV": 0.0, "other_spins_edge_above_the_conduction_band_bottom_eV": 0.9, "top_and_bottom_have_opposite_spins": true}, "structure": {"cell": {"a": 10.906}, "sites": [["Rb", "8c", 0.25, 0.25, 0.25], ["Li", "4a", 0, 0, 0], ["Gd", "4b", 0.5, 0.5, 0.5], ["Br", "24e", 0.2446, 0, 0]], "relaxed_in": "r²SCAN+rVV10", "starting_structure": "a calculated one from the Open Quantum Materials Database"}, "ground_state": {"method": "r²SCAN+rVV10", "program": "our DFT code", "energy_above_hull_meV_per_atom": 24, "magnetic_order": "ferromagnetic", "kind_of_order_is_decided_in_this_method": false}, "notes_on_the_results": {"notes": ["Part of Gd 5d lies far down, among the s bands, which pull its lower mark down to −13.4 eV, and can pull its centre too, which comes out at −3.08 eV, so neither is given as a value.", "The highest energy at which Rb 4p holds most of the states is −9.39 eV, and the next band begins 5.70 eV above that.", "The remaining notes are on the crystal's structure and ground state.", "The magnetic order is undecided, since the lowest states are too close to rank with confidence. The spins lie 7.7 Å or more apart and hardly couple, so they would be paramagnetic at all but the lowest temperatures."]}, "run_times": {"this_property": ["Our DFT code, r²SCAN+rVV10 single point with density of states (10 atoms, 4×4×4 k-mesh, 9×9×9 k-mesh for the density of states, spin-polarised): 31 s on 16 vCPUs (Intel Xeon)."]}}